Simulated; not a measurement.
{"formula": "UMoO5", "space_group": "C2/c", "property": "effective masses", "method": {"name": "r²SCAN+U without spin–orbit coupling or phonons, as the bare bands' conductivity masses, averaged over each edge's carriers at 300 K", "program": "The DFT code and BoltzTraP2 26.3.1", "known_error": "We have no test on magnets or on f bands, whose masses depend strongly on the functional and the U."}, "notes": ["A carrier's mass is the harmonic mean over directions.", "The distance to the next band is the least at one k-point, among the states within 0.1 eV of the edge.", "A density-of-states mass is that of one band with both spins which would hold as many carriers.", "The moments are held in their order, which a real crystal may have lost at 300 K. Another order, even of nearly the same energy, can halve or double a heavy mass.", "These masses can depend strongly on the U, and with the same U two codes differed by a quarter in one of our tests. Real carriers in such a crystal may hop as small polarons, which are left out.", "In reality an actinide's 5f bands are much changed by spin–orbit coupling and by correlation, which are left out, so the figures for any edge that is made of them are only a rough guide.", "Coordinates of k are in the reciprocal axes of the conventional cell.", "The remaining notes are on the crystal's structure and ground state.", "The gap in r²SCAN+U may be too narrow, but a U on Mo or W can also open a gap in a crystal that is really a metal.", "r²SCAN+U can choose the wrong magnetic order, or give one to a crystal that really has none."], "caution": "Some of these results are doubtful; see the notes after them.", "structure": {"cell": {"a": 8.707, "b": 6.476, "c": 7.477, "beta": 114.87}, "sites": [["U", "4e", 0, 0.4595, 0.25], ["Mo", "4a", 0, 0, 0], ["O", "4e", 0, 0.0766, 0.25], ["O", "8f", 0.0134, 0.3058, 0.9653], ["O", "8f", 0.2394, 0.4603, 0.3643]], "relaxed_in": "r²SCAN+U (U = 1 eV on uranium and 2.7 eV on Mo)", "starting_structure": "a calculated one from the Alexandria database"}, "values": {"electron_mass_mₑ": 2.9, "electron_masses_by_direction_mₑ": {"along c": 1.2, "along b": 6.3, "normal to the bc plane": 30}, "electron_density_of_states_mass_mₑ": 4.4, "effective_density_of_conduction_states_at_300_K_per_cm3": 2.3e+20, "conduction_bottom_at": "near k = (0.12, 0.02, −0.41)", "distance_to_the_next_conduction_band_of_its_spin_eV": 0.0, "distance_to_the_conduction_bottom_of_the_other_spin_eV": 0.25, "hole_mass_mₑ": 0.74, "hole_masses_by_direction_mₑ": {"along c": 0.27, "normal to the bc plane": 4.3, "along b": 5.5}, "hole_density_of_states_mass_mₑ": 2.2, "effective_density_of_valence_states_at_300_K_per_cm3": 8.3e+19, "valence_top_at": "near k = (0.28, 0.02, −0.57)", "distance_to_the_next_valence_band_of_its_spin_eV": 0.12, "distance_to_the_valence_top_of_the_other_spin_eV": 2.02}, "ground_state": {"method": "r²SCAN+U", "program": "dft", "energy_above_hull_meV_per_atom": 90, "magnetic_order": "ferromagnetic"}, "notes_on_the_results": {"notes": ["The real crystal may be a metal, without these band edges.", "The interpolation failed our checks on a uniform k-mesh of 297 points, so these masses are from one of 784, with any finer points near the band edges.", "The remaining notes are on the crystal's structure and ground state.", "The crystal lies 90 meV per atom above another structure of this formula, a measured one (COD 2101621) in space group Pcca."]}, "run_times": {"this_property": ["r²SCAN+U single point with band energies, 14 runs (14 atoms, 245 k-points, spin-polarised): from 50 s (bands at 2 k-points) to 2.4 min (bands at 320 k-points) on 16 vCPUs (Intel Xeon), summing to 21 min.", "BoltzTraP2, band interpolation and Boltzmann transport (14 atoms, 14 bands, 585 irreducible k-points): 15 s on 4 vCPUs (AMD EPYC).", "BoltzTraP2, band interpolation and Boltzmann transport (14 atoms, 14 bands, 1,700 irreducible k-points): 28 s on 32 vCPUs (AMD EPYC).", "Together these used 5.8 vCPU-hours."]}}